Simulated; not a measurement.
{"formula": "LiIrF6", "space_group": "R-3", "property": "electronic permittivity and Born charges", "method": {"name": "HSE06 perturbation theory, with the ions held, on the structure from r²SCAN, in its magnetic order and averaged over that order's domains", "program": "dft", "known_error": "In our tests of HSE06 on 15 magnetic insulators, beside four in which it gave no value or didn't finish, the electronic permittivity was typically 6% from the measured one, and no crystal's mean error was much over 10%, except in two compounds of Eu, whose values were 20 and 51% too high, but no tested crystal had a moment on a 4d or 5d metal."}, "notes": ["The indices and the reflectance, at normal incidence, hold well below the gap and above the vibrations, and the polarisability is by Clausius and Mossotti's relation. A single permittivity is a mean over directions, and the single index and the reflectance follow from the mean electronic permittivity. The principal indices are listed lowest first, and the birefringence is their spread.", "Tensors have x along a and y in the plane of a and b, and a Born tensor is that of the atom at its site's listed position, with a row for each direction of the field.", "The structure's stability wasn't tested in HSE06.", "The values leave out spin–orbit coupling.", "The remaining notes are on the crystal's structure and ground state.", "The magnetic orders were compared without spin–orbit coupling, which is strong on Ir, and can change which is lowest.", "r²SCAN can choose the wrong magnetic order, or give one to a crystal that really has none."], "caution": "Some of these results are doubtful; see the notes after them.", "structure": {"cell": {"a": 4.995, "c": 13.638}, "sites": [["Li", "3a", 0, 0, 0], ["Ir", "3b", 0, 0, 0.5], ["F", "18f", 0.0133, 0.3753, 0.2477]], "relaxed_in": "r²SCAN", "starting_structure": "a measured one from the Crystallography Open Database"}, "values": {"electronic_permittivity": 2.5, "refractive_index": 1.58, "principal_refractive_indices": [1.581, 1.581, 1.583], "birefringence": 0.002, "reflectance_below_the_gap": 0.051, "electronic_polarisability_Å3_per_formula_unit": 7.82, "electronic_permittivity_tensor": [[2.5, 0, 0], [0, 2.5, 0], [0, 0, 2.51]], "born_charges_e": [{"site": "Li", "mean": 1.39, "tensor": [[1.33, -0.31, 0], [0.31, 1.33, 0], [0, 0, 1.52]]}, {"site": "Ir", "mean": 4.26, "tensor": [[4.32, 0.12, 0], [-0.12, 4.32, 0], [0, 0, 4.14]]}, {"site": "F", "mean": -0.94, "tensor": [[-0.85, -0.43, 0.45], [-0.5, -1.03, 0.53], [0.45, 0.49, -0.94]]}]}, "ground_state": {"method": "r²SCAN", "program": "dft", "energy_above_hull_meV_per_atom": 0, "magnetic_order": "antiferromagnetic"}, "notes_on_the_results": {"notes": ["Where the gap without exact exchange is narrow or closed, as it is here, HSE06's electronic permittivity can be far off.", "The remaining notes are on the crystal's structure and ground state.", "In its magnetic order, a distortion strains the crystal by up to 1.0% and shifts atoms by up to 0.03 Å, which is averaged out in the structure that is given.", "Without a U, the gap in r²SCAN of a compound with moments on an open d shell can be several times too narrow.", "By the formula's charges, its Ir has four 5d electrons, and in an octahedron spin–orbit coupling usually leaves such an ion with no moment (J = 0). So the real crystal may well have no moments on Ir, and no order of them. In our tests K₂OsBr₆ and Ba₂YIrO₆ kept their moments even with the coupling, though both are really non-magnetic (Warzanowski et al., doi:10.1103/PhysRevB.108.125120, 2023; and Hammerath et al., arXiv:1707.06027, 2017)."]}, "run_times": {"this_property": ["HSE06 single point (32 atoms, 24 k-points, spin-polarised): 61 s on 16 vCPUs (AMD EPYC).", "HSE06 DFPT permittivity and Born charges with their ground state (32 atoms, 24 k-points, spin-polarised): 99 min on 32 vCPUs (AMD EPYC).", "Together these used 53 vCPU-hours."]}}